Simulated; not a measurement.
{"formula": "CaRu2Si2", "space_group": "Fddd", "property": "orbital make-up of the electronic states", "method": {"name": "r²SCAN, with Löwdin's projections of the states", "program": "our DFT code", "known_error": "In our tests on 61 crystals, our DFT code and VASP agreed within 0.05 eV on a centre and 1 point on a share nine times in ten, but another choice of orbitals often changes a share by 10 to 60% of itself, and typically moves a centre by 0.1 eV, or by 0.3 for an early metal's d and 0.7 for a metal's p."}, "notes": ["Our DFT code projects the states on free atoms' orbitals, made orthogonal by Löwdin's method, and our own script averages over energy, so counts and shares are approximate.", "A shell's centre is the mean energy of the middle 80% of its filled states, over all its element's atoms, and its marks are the means around their 10% and 90% points. Its count includes its share of the bonds, so a formally empty shell has one too.", "Energies are from the Fermi level, and states are counted down to −12 eV, or −17 for Si 3p. A shell may have gaps between its marks, so its centre is a mean and needn't be a level. Weight in a distant band can pull a mark far out, and the centre too.", "Densities of states are of both spins, and are converged to about 5%, except beside narrow peaks and in dips. Those at the Fermi level are averaged over about 0.1 eV, so beside a steep edge they take in its tail.", "The rest of the states lies in shells that aren't named, such as most elements' outer s, or in no orbital, as between the atoms. Most metals' empty p shells aren't projected on, so their neighbours' counts and shares take in part of that weight.", "The empty d shell of Ca is projected on for the shares, and not for the counts.", "The d shell of Ca is wide enough to take in part of the neighbours' states, so its weight at the Fermi level can be too high."], "caution": "The crystal's structure or ground state is in some doubt; see the notes after the results.", "values": {"filled_shells": {"Ru 4d": {"electrons_per_atom": 7.7, "centre_eV": -2.41, "lower_mark_eV": -4.9, "upper_mark_eV": -0.9}, "Si 3p": {"electrons_per_atom": 2.8, "centre_eV": -3.24, "lower_mark_eV": -5.1, "upper_mark_eV": -1.2}}, "states_at_the_fermi_level_per_eV_per_atom": 0.19, "mean_states_per_eV_per_atom_in_ranges_from_the_fermi_level": {"−1.5 to 0 eV": 0.83, "−0.3 to 0 eV": 0.29, "0 to 0.3 eV": 0.15, "0 to 1.5 eV": 0.34}, "shares_at_the_fermi_level_percent": {"Ru 4d": 63, "Si 3p": 21, "Ca 3d": 7, "the rest": 9}, "states_at_the_fermi_level_per_eV_per_atom_of_its_element": {"Ca 3d": 0.066, "Ru 4d": 0.3, "Si 3p": 0.1}}, "structure": {"origin_choice": 2, "cell": {"a": 5.813, "b": 10.088, "c": 12.498}, "sites": [["Ca", "8a", 0.125, 0.125, 0.125], ["Ru", "16g", 0.125, 0.125, 0.5056], ["Si", "16f", 0.125, 0.4439, 0.125]], "relaxed_in": "r²SCAN", "starting_structure": "a calculated one from the Alexandria database"}, "ground_state": {"method": "r²SCAN", "program": "our DFT code", "energy_above_hull_meV_per_atom": 35, "magnetic_order": "none"}, "notes_on_the_results": {"notes": ["Within 1.5 eV of the Fermi level the density of states, per eV and atom and averaged over about 0.1 eV, is highest (1.67) at −1.35 eV. It stays above half of that from −1.68 to −0.73 eV, which reaches beyond those 1.5 eV. Within 1.5 eV of the Fermi level it is lowest (0.13) at +0.10 eV.", "The remaining notes are on the crystal's structure and ground state.", "The crystal lies 35 meV per atom above another structure of this formula, one built by analogy with a form of CaRu₂Ge₂, in space group I4/mmm.", "The ground state's bands, in r²SCAN, touch or overlap only slightly, and that functional can close a real gap."]}, "run_times": {"this_property": ["Our DFT code, r²SCAN single point with density of states, 2 runs (10 atoms, 8×8×8 k-mesh, 14×14×14 k-mesh for the density of states): 30 to 35 s each on 16 vCPUs (AMD EPYC).", "Of these, the runs added for the analysis of the shells (methods run: r²SCAN) used 8.0 vCPU-minutes.", "Of these, the runs added for the analysis of the Fermi level (methods run: r²SCAN) used 9.3 vCPU-minutes.", "A calculation may also rest on runs that weren't added for it."]}}